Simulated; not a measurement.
{"formula": "RhAu2In2Bi2", "space_group": "C2/m", "property": "Bader charges", "method": {"name": "r²SCAN, with Bader's analysis of the density", "program": "our DFT code", "known_error": "In our tests on over 100 crystals, our DFT code's and VASP's mean charges of an element differed by 0.01 e in the median, and by about 0.3 e at most, in perchlorates, where our DFT code's match a calculation with all the electrons."}, "notes": ["A Bader charge is not an oxidation state: in a salt it's usually smaller, and in an alloy it also counts how the atoms share the space.", "Our own script averages the atoms' charges, and gives any maximum of the density on a bond between two like atoms of a non-metal or metalloid to those atoms.", "Electrons between the atoms, as in an electride, count as an atom's unless the density has a maximum there.", "The values leave out spin–orbit coupling."], "values": {"mean_charges_e": {"Rh": -0.62, "Au": -0.71, "In": 0.69, "Bi": 0.33}, "mean_basin_volumes_Å3": {"Rh": 20.0, "Au": 25.3, "In": 20.4, "Bi": 28.1}}, "structure": {"cell": {"a": 13.425, "b": 4.223, "c": 6.884, "beta": 120.86}, "sites": [["Rh", "2a", 0, 0, 0], ["Au", "4i", 0.2494, 0, 0.2438], ["In", "4i", 0.3864, 0, 0.0437], ["Bi", "4i", 0.1066, 0, 0.4627]], "relaxed_in": "r²SCAN", "starting_structure": "a calculated one from the Alexandria database"}, "ground_state": {"method": "r²SCAN", "program": "our DFT code", "energy_above_hull_meV_per_atom": 46, "magnetic_order": "none"}, "run_times": {"this_property": ["Our DFT code, r²SCAN single point with Bader charges (7 atoms, 560 k-points): 14 s on 16 vCPUs (AMD EPYC)."]}}